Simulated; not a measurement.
{"material": "amorphous SiO₂/largely crystalline HfO₂ with an oxide layer of 50% Lu and 50% Pm", "family": "dipole layers between amorphous silica and largely crystalline hafnia", "design": {"dopant": "Lu", "codopant": "Pm", "share": 50}, "added_cations_1e14_per_cm2": {"Lu": 3.63, "Pm": 3.63}, "method": "Learned potentials made this structure. NEP89 quenched the two films, and PET-MAD relaxed them, and then, with every mass set to 25 u, melted the middle of the stack at 5000 K, held it at 3200 K for 4.5 ps, cooled it to 1400 K in 9 ps and then to 100 K, and relaxed it. r²SCAN in our DFT code at 500 eV (PAW, Γ point, dipole correction) then relaxed it for up to 12 steps, towards 0.12 eV/Å. Atoms tagged 0 stayed where the potentials put them, and those tagged 2 moved as one body. The undoped stacks' and crystalline oxides' values were calculated beforehand in our DFT code, with the same PAW files. A threshold shift is the vacuum step of a blank, which is the same stack with a layer of HfO₂, less this stack's. The learned potential is poor for open 4f shells, so it melted La in place of Pm, and only the DFT relaxation tells the two apart. There Pm is trivalent, with its 4f electrons held in the core, so their levels are left out of the gap.", "check_against_measurements": "This method missed its check: for six elements, differences between mean shifts were 0.32 V off, where 0.25 was allowed and predicting no change gives 0.44. That supports a large change's direction, and not its size. The other quantities are unchecked. No measured shift was compared for Lu. No measured shift was compared for Pm.", "limits": "There is no silicon channel, gate metal or fixed charge, and the layer was put at the interface by hand. The potentials have no explicit long-range electrostatics. PET-MAD's energies favour large dipoles more than r²SCAN's do, so it probably exaggerates differences between layers. The slab's free faces can set its gap. The melt's height is fixed by an assumed volume for each oxide, which the added thickness mostly repeats.", "note": "This is one small glass. Its step scatters from glass to glass by 0.6 to 1.2 V, depending on the layer, so only the mean of many is a prediction. A state's shares are as our DFT code divides it among the atoms, and another division would give other shares.", "caution": "Some of these results are doubtful; see the notes after them.", "zero_of_the_shifts": "The blank only adds HfO₂ to HfO₂, which should shift nothing, yet its vacuum step lies 0.26 ± 0.05 V from that of the stack with no layer, for an unknown cause. So the zero of these shifts is unsure by about that much, and those from the blank were mostly more negative than the measured ones.", "threshold_shift_of_all_cells_V": {"mean": -0.48, "standard_error": 0.073, "cells": 127, "mean_from_the_stack_with_no_layer": -0.215}, "r2SCAN": {"vacuum_step_hafnia_less_silica_eV": -0.887, "slab_gap_eV": 3.7, "highest_filled_state_shares": {"O": 0.9, "Si": 0.01, "Hf": 0.03, "Pm": 0.0, "Lu": 0.06}, "lowest_empty_state_shares": {"O": 0.5, "Si": 0.01, "Hf": 0.07, "Pm": 0.39, "Lu": 0.02}, "threshold_shift_V": -0.284, "largest_force_left_eV_per_angstrom": 0.298, "dopants": {"Lu": {"effective_coordination_number": 4.98, "oxygen_bond_angstrom": 2.196, "share_of_its_oxygens_on_Si": 0.47, "share_of_its_oxygens_on_Hf": 0.47}, "Pm": {"effective_coordination_number": 4.98, "oxygen_bond_angstrom": 2.34, "share_of_its_oxygens_on_Si": 0.25, "share_of_its_oxygens_on_Hf": 0.8}}, "Si_O_Si_bridges": 41, "oxygens_on_one_Si": 14, "O_O_bonds": 0}, "structure_from_the_learned_potentials": {"cell_angstrom": [10.5, 10.5, 29.0], "elements": "O O O O O Si Si O O O O O O O Si O O Si O O O Si Si Si Si O O Si O O O Si O Si O O O O O O O Si O O O Si O Si O O Si Si O O Si O Si O O Si Si O O O Si O Si O O Si O Si Hf Hf Hf Hf Hf O O O O Hf O O Hf O Hf Hf Hf O O O O Hf O Hf O O O O O O O O O O O O O O O Hf Hf O Hf O Hf O O O Hf O Hf O O O O Hf O Hf O Hf Hf Hf O O O O O O O O O Hf Pm O O O Lu O Lu O Lu O Pm O O O O O O Pm Pm Lu", "tags": "11101111001111100001111010001011000001101101100001000001001011000110000121212121212221212211122211122221221121121221221211112211111121221221221111111111111111111111", "positions_angstrom": [[4.416, 6.879, 15.776], [2.06, 7.407, 10.34], [2.144, 4.388, 9.898], [6.349, 4.383, 5.66], [6.86, 9.133, 8.924], [5.474, 8.12, 15.85], [6.563, 2.493, 14.101], [6.567, 7.942, 14.594], [3.03, 7.819, 6.013], [0.044, 4.913, 8.391], [10.388, 0.446, 9.719], [4.477, 0.188, 12.244], [2.016, 9.457, 12.828], [4.245, 4.322, 11.272], [3.396, 9.572, 11.929], [4.617, 9.996, 6.181], [5.6, 1.878, 5.667], [1.66, 4.864, 8.447], [2.139, 3.711, 7.415], [8.911, 4.864, 18.128], [8.871, 6.379, 11.419], [5.862, 4.0, 11.362], [2.459, 8.652, 9.369], [7.954, 4.515, 5.925], [7.38, 6.668, 10.987], [3.749, 8.804, 8.362], [10.024, 2.492, 7.346], [2.183, 3.877, 5.794], [6.204, 3.112, 10.031], [4.959, 3.397, 7.74], [9.518, 1.7, 11.997], [9.055, 1.108, 13.468], [3.728, 3.622, 5.364], [8.817, 10.15, 6.061], [9.662, 0.844, 5.329], [1.021, 2.878, 5.199], [1.15, 9.013, 8.359], [4.217, 8.175, 12.35], [6.786, 6.616, 9.442], [2.187, 6.271, 7.852], [6.259, 3.176, 12.67], [3.04, 3.281, 10.697], [5.723, 0.973, 8.139], [9.279, 8.693, 9.91], [2.818, 9.822, 10.426], [6.803, 7.678, 8.212], [1.872, 5.429, 5.385], [10.202, 9.527, 8.843], [5.679, 7.827, 7.042], [7.141, 8.35, 11.399], [5.149, 3.364, 6.112], [10.038, 2.383, 5.718], [9.385, 9.998, 7.562], [8.171, 4.303, 7.54], [5.798, 0.552, 6.557], [3.807, 2.215, 9.739], [9.48, 3.697, 8.288], [8.848, 3.365, 5.178], [7.905, 0.442, 10.462], [4.233, 8.568, 6.847], [7.769, 9.352, 10.23], [9.15, 2.862, 9.673], [7.244, 10.468, 6.177], [8.555, 5.945, 5.408], [9.135, 7.288, 6.127], [2.283, 2.718, 11.958], [5.216, 2.341, 8.928], [8.223, 7.359, 7.486], [0.26, 7.228, 6.305], [1.817, 6.752, 6.34], [8.934, 8.699, 5.326], [9.276, 1.405, 10.425], [0.954, 1.369, 23.385], [10.265, 4.72, 19.559], [3.549, 3.119, 22.3], [10.137, 8.532, 19.73], [8.797, 6.619, 22.277], [9.062, 3.158, 20.198], [2.432, 4.868, 22.005], [6.129, 3.144, 19.354], [7.677, 4.87, 21.993], [7.849, 6.6, 17.814], [4.92, 3.123, 23.774], [7.362, 10.113, 23.81], [6.214, 1.367, 23.397], [8.912, 10.173, 20.203], [3.55, 6.621, 22.298], [10.072, 1.394, 19.714], [8.795, 10.119, 22.276], [2.106, 3.117, 23.822], [3.931, 6.592, 20.251], [4.763, 9.52, 15.414], [6.164, 10.027, 19.575], [6.214, 4.869, 23.394], [10.164, 3.119, 23.752], [0.958, 4.866, 23.387], [9.244, 6.978, 16.33], [2.712, 1.192, 14.724], [8.186, 2.31, 14.208], [4.959, 1.375, 21.815], [4.959, 8.369, 21.814], [7.363, 6.619, 23.808], [2.105, 6.619, 23.814], [8.666, 8.452, 18.393], [7.678, 8.368, 21.99], [10.206, 1.372, 21.796], [1.303, 5.095, 18.21], [6.015, 1.126, 17.621], [10.207, 8.373, 21.797], [9.463, 6.583, 20.082], [6.587, 5.334, 16.863], [6.216, 8.366, 23.392], [2.617, 3.503, 18.28], [7.362, 3.12, 23.81], [0.958, 8.37, 23.385], [6.43, 6.571, 19.443], [3.547, 10.122, 22.297], [4.918, 10.122, 23.769], [0.181, 8.444, 14.451], [2.104, 10.12, 23.818], [5.084, 8.236, 19.64], [3.188, 3.39, 16.305], [7.61, 10.165, 18.033], [8.847, 1.285, 18.143], [10.165, 6.62, 23.752], [4.918, 6.621, 23.774], [0.874, 10.33, 19.549], [1.389, 10.175, 14.59], [1.15, 8.024, 18.547], [4.737, 4.893, 16.011], [5.99, 3.265, 15.424], [5.18, 4.955, 19.739], [8.795, 3.12, 22.277], [4.993, 1.285, 19.493], [2.431, 1.371, 22.002], [10.206, 4.867, 21.799], [8.24, 10.205, 13.338], [2.433, 8.373, 22.004], [4.957, 4.874, 21.814], [3.694, 10.12, 20.157], [10.162, 10.125, 23.751], [7.678, 1.368, 21.999], [3.39, 1.238, 18.074], [2.454, 9.792, 18.405], [0.416, 7.439, 12.069], [8.088, 10.173, 16.157], [1.782, 9.56, 16.463], [5.876, 1.073, 14.287], [5.948, 9.662, 13.314], [1.668, 5.896, 13.057], [3.658, 6.133, 12.562], [3.88, 8.472, 18.133], [4.466, 1.094, 15.966], [6.401, 8.198, 17.222], [2.03, 3.303, 14.082], [10.444, 1.023, 14.309], [3.96, 4.747, 14.124], [0.904, 2.801, 19.152], [4.145, 4.913, 18.032], [3.675, 3.184, 20.052], [6.363, 5.545, 11.648], [1.021, 7.119, 16.534], [7.512, 3.085, 17.452], [8.595, 8.608, 15.02]]}, "structure_after_r2SCAN": {"cell_angstrom": [10.5, 10.5, 29.0], "elements": "O O O O O Si Si O O O O O O O Si O O Si O O O Si Si Si Si O O Si O O O Si O Si O O O O O O O Si O O O Si O Si O O Si Si O O Si O Si O O Si Si O O O Si O Si O O Si O Si Hf Hf Hf Hf Hf O O O O Hf O O Hf O Hf Hf Hf O O O O Hf O Hf O O O O O O O O O O O O O O O Hf Hf O Hf O Hf O O O Hf O Hf O O O O Hf O Hf O Hf Hf Hf O O O O O O O O O Hf Pm O O O Lu O Lu O Lu O Pm O O O O O O Pm Pm Lu", "tags": "11101111001111100001111010001011000001101101100001000001001011000110000121212121212221212211122211122221221121121221221211112211111121221221221111111111111111111111", "positions_angstrom": [[4.164, 7.027, 15.695], [2.153, 7.433, 10.382], [2.144, 4.4, 9.884], [6.349, 4.383, 5.66], [6.868, 9.134, 8.904], [5.194, 8.28, 15.816], [6.491, 2.749, 14.106], [6.32, 8.063, 14.602], [3.03, 7.819, 6.013], [0.044, 4.913, 8.391], [10.394, 0.452, 9.711], [4.211, 0.371, 12.31], [1.842, 9.414, 12.661], [4.208, 4.312, 11.198], [3.267, 9.673, 11.865], [4.617, 9.996, 6.181], [5.6, 1.878, 5.667], [1.66, 4.864, 8.447], [2.139, 3.711, 7.415], [8.688, 5.04, 17.808], [8.834, 6.371, 11.421], [5.827, 4.053, 11.301], [2.461, 8.679, 9.364], [7.954, 4.515, 5.925], [7.352, 6.69, 10.966], [3.749, 8.804, 8.362], [10.024, 2.492, 7.346], [2.183, 3.877, 5.794], [6.195, 3.126, 10.002], [4.959, 3.397, 7.74], [9.464, 1.678, 11.989], [8.8, 1.116, 13.39], [3.728, 3.622, 5.364], [8.817, 10.15, 6.061], [9.662, 0.844, 5.329], [1.021, 2.878, 5.199], [1.15, 9.013, 8.359], [4.18, 8.338, 12.264], [6.78, 6.596, 9.411], [2.187, 6.271, 7.852], [6.246, 3.26, 12.6], [3.023, 3.255, 10.644], [5.723, 0.973, 8.139], [9.288, 8.693, 9.918], [2.776, 9.921, 10.339], [6.803, 7.678, 8.212], [1.872, 5.429, 5.385], [10.202, 9.527, 8.843], [5.679, 7.827, 7.042], [7.129, 8.334, 11.345], [5.149, 3.364, 6.112], [10.038, 2.383, 5.718], [9.385, 9.998, 7.562], [8.171, 4.303, 7.54], [5.798, 0.552, 6.557], [3.79, 2.192, 9.692], [9.48, 3.697, 8.288], [8.848, 3.365, 5.178], [7.899, 0.455, 10.376], [4.233, 8.568, 6.847], [7.764, 9.356, 10.22], [9.164, 2.874, 9.674], [7.244, 10.468, 6.177], [8.555, 5.945, 5.408], [9.135, 7.288, 6.127], [2.21, 2.695, 11.858], [5.214, 2.337, 8.919], [8.223, 7.359, 7.486], [0.26, 7.228, 6.305], [1.817, 6.752, 6.34], [8.934, 8.699, 5.326], [9.268, 1.406, 10.404], [0.625, 1.623, 23.061], [10.005, 4.91, 19.233], [3.22, 3.374, 21.976], [9.835, 8.815, 19.437], [8.468, 6.873, 21.953], [8.715, 3.398, 19.847], [2.103, 5.122, 21.68], [5.788, 3.373, 19.254], [7.348, 5.124, 21.668], [7.66, 6.835, 17.862], [4.59, 3.378, 23.449], [7.032, 10.368, 23.486], [5.884, 1.622, 23.072], [8.581, 10.461, 19.896], [3.22, 6.875, 21.973], [9.75, 1.638, 19.394], [8.466, 10.373, 21.952], [1.777, 3.371, 23.497], [3.638, 6.847, 19.915], [4.497, 9.684, 15.335], [5.856, 10.317, 19.342], [5.885, 5.123, 23.069], [9.835, 3.373, 23.428], [0.629, 5.121, 23.063], [8.983, 7.182, 16.258], [2.313, 1.34, 14.556], [8.072, 2.37, 14.145], [4.63, 1.63, 21.491], [4.63, 8.624, 21.489], [7.034, 6.873, 23.484], [1.775, 6.874, 23.49], [8.382, 8.771, 18.117], [7.349, 8.623, 21.665], [9.877, 1.627, 21.471], [0.973, 5.256, 17.769], [5.671, 1.449, 17.414], [9.878, 8.627, 21.473], [9.058, 6.812, 19.654], [6.124, 5.491, 17.304], [5.886, 8.621, 23.068], [2.328, 3.641, 17.986], [7.033, 3.374, 23.486], [0.629, 8.624, 23.06], [6.219, 6.905, 19.47], [3.218, 10.376, 21.972], [4.589, 10.376, 23.444], [-0.018, 8.332, 14.193], [1.774, 10.374, 23.493], [4.84, 8.503, 19.354], [3.145, 3.492, 16.009], [7.269, 10.45, 17.774], [8.561, 1.524, 17.787], [9.836, 6.874, 23.427], [4.589, 6.875, 23.449], [0.526, 10.57, 19.226], [1.197, 10.206, 14.39], [0.876, 8.198, 18.372], [4.572, 5.078, 15.88], [6.173, 3.8, 15.302], [4.93, 5.292, 19.367], [8.466, 3.374, 21.953], [4.645, 1.547, 19.263], [2.102, 1.626, 21.678], [9.877, 5.122, 21.475], [7.866, 10.312, 13.144], [2.104, 8.627, 21.68], [4.628, 5.128, 21.49], [3.362, 10.35, 19.866], [9.833, 10.379, 23.426], [7.348, 1.623, 21.674], [2.983, 1.437, 17.817], [2.137, 9.94, 18.171], [0.316, 7.407, 12.044], [7.584, 10.242, 15.895], [1.527, 9.576, 16.226], [5.585, 1.456, 14.35], [5.695, 9.928, 13.427], [1.609, 5.85, 12.889], [3.576, 6.297, 12.246], [3.594, 8.697, 17.862], [4.048, 1.255, 15.834], [6.045, 8.345, 17.238], [2.113, 3.602, 13.838], [10.014, 0.688, 14.358], [3.939, 4.955, 13.913], [0.599, 3.067, 18.924], [3.691, 5.126, 17.791], [3.307, 3.363, 19.748], [6.269, 5.614, 11.59], [0.742, 7.24, 16.368], [7.186, 3.351, 17.484], [8.376, 8.707, 14.843]]}, "notes_on_the_results": {"known_limit": "Where our DFT code holds a lanthanide's 4f shell in the core, it uses pslibrary's PAW files with an added f projector. That projector was set by agreement with VASP, so a repeat in VASP isn't wholly independent. "}, "run_times": ["melt and quench of 2 cells with the learned potential PET-MAD, 64 runs (164 atoms): 2,799 to 5,466 s each on 4 vCPUs (AMD EPYC, Intel Xeon).", "r²SCAN relaxation in our DFT code, 128 runs (164 atoms): 192 to 1,588 s each on 16 vCPUs (AMD EPYC, Intel Xeon).", "HSE06 single point in our DFT code, 4 runs (164 atoms): 889 to 1,066 s each on 16 vCPUs (Intel Xeon)."]}